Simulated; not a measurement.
{"film": "amorphous InGaZnO₄ of low density (5.53 g/cm³)", "defect": "two added H, from a split H₂", "method": "Plane-wave PAW DFT in VASP 6.6.1, with the potentials In_d, Ga_d_GW, Zn, O and H, at 450 eV, in a periodic amorphous cell of about 72 metal atoms, made self-consistent at the one k-point (¼, ¼, ¼). Each run begins with a rough one in PBEsol, which in a charged cell gives a BRMIX warning, as it starts from neutral atoms. Every run is a single point at a structure that r²SCAN relaxed in our DFT code, in a cell that a learned potential had quenched. A defect's structure is a minimum from a search about one site. It needn't be the lowest there, nor its charge the stable one. The cell has one defect for about 100 O, and a uniform background cancels any charge. Its O are matched to the perfect film's by the least movement, which also names any vacant site, and a distance from the defect is from the nearest of that site and its H. r²SCAN and LAK are meta-GGAs, and HSE06 is a screened hybrid. A quadrupole coupling, as NMR sees it, is C_Q = eQV_zz/h, where V_zz is the largest principal value in size of the electric field gradient at the nucleus, with the atoms at rest and no spin. η is that tensor's asymmetry, from 0 to 1, and near 1 the sign of C_Q means little. Q is 2.85783 for ²H, −25.58 for ¹⁷O, 772 for ¹¹⁵In, 107 for ⁷¹Ga and 122 for ⁶⁷Zn, in mb (Pyykkö, Mol. Phys. 116, 1328, 2018), the last good to 8%. The cores are frozen, so their polarisation is left out. The atoms described are any H, any hydroxyl's O, the nearest metal to any H on metal and, where electrons are trapped, the nearby metal or pair of metals whose spheres gain most s electrons in r²SCAN. Beside an H, those must also match the metals that hold the electrons in our DFT code. If that leaves no O or no metal, the most changed one is added, which is that within 4 Å whose 1s level the defect moves most, up or down. In, Ga and Zn count as bonded to O within 2.65, 2.35 and 2.5 Å, and to H within 2.45, 2.2 and 2.25, and H to O within 1.3.", "film's_making": "The film is modelled by 8 cubic, periodic and stoichiometric cells of 168 atoms, with no surface and no hydrogen of their own. A learned potential cooled each from a melt, at 10 K/ps from 1,900 to 700 K, in a swollen box that it then released, which left it less dense, with wider voids. r²SCAN relaxed the cells to zero pressure, though a cube keeps a shear stress of about 1 GPa, and aged them: it put a vacancy (neutral, and +2) or a proton at each O, or a hydride beside each metal atom, relaxed, undid that and relaxed again, and kept any form that was over 0.04 eV lower with no O–O or metal–metal bond. A wider search can still find lower ones. A sputtered or ALD film isn't made so, and its structure may differ.", "known_errors": "Against PySCF's r²SCAN with all electrons in 11 small molecules, the gradients at In, Ga and Zn were on average 10 to 12% too small with the usual potentials, and 2 to 4% with semicore ones, which free the next s and p shells. With either they were about 4% too small at O, and 3% too large at H. In four cells of amorphous InGaZnO₄, semicore potentials raised In's by 10%, Ga's by 9% and Zn's by 4%. No value here is corrected for that. In five defects' cells with the usual potentials, a cutoff of 600 eV or four k-points moved an element's in r²SCAN by under 1% on average. No larger cell was tried, and no second code has repeated a film.", "lab_check": "Against seven measured couplings of Zn, Ga and O in crystalline oxides and hydroxides, r²SCAN's median miss was 20%, which misses our bar of 15%, LAK's 20% and HSE06's 18%. r²SCAN's were 20 to 26% too small at three Ga, 43% at the one Zn, and up to 17% too large at three O. With semicore potentials, which we tried afterwards, its median miss was 18%. We found none at In or H, or in a film.", "series": "Quadrupole couplings: split H₂ molecules in amorphous InGaZnO₄ of low density (5.53 g/cm³)", "cell": {"name": "cell 3, site 116", "atoms_with_no_defect": "In24 Ga24 Zn24 O96", "side_Å": 13.13, "film's_density_g/cm³": 5.53}, "charge": "0", "hydrogen_is": "one H on metal and a hydroxyl", "atoms_within_4_Å_of_the_defect_or_described_below,_by_their_numbers_in_this_cell,_xyz_in_Å": "H 168: 0.00 0.00 0.00; H 169: -2.75 1.78 -1.08; O 116: -0.88 0.31 0.32; O 104: 0.85 -0.86 -1.13; Zn 60: -1.09 1.84 -0.94; Zn 55: -3.38 3.09 -1.92; Zn 54: -0.70 -2.01 -0.91; Ga 45: -0.93 0.67 2.16; Ga 47: 2.35 -1.03 -0.07; O 120: 2.18 -0.19 1.55; O 97: -2.71 2.59 -3.72; O 167: -2.57 4.75 -1.35; O 135: -0.38 3.25 0.11; O 78: 0.21 1.80 -2.45; O 127: -5.34 3.49 -1.85; O 164: -0.79 -0.99 2.95; In 9: 0.90 -0.07 -3.10; O 80: 0.46 1.62 2.85; Ga 41: -1.57 4.65 0.17; Ga 35: 2.06 1.80 1.92; O 145: -5.31 2.42 1.00; O 100: -1.66 -3.00 0.34; O 162: 2.48 2.42 0.22; O 159: -2.68 1.18 2.35; Zn 64: -0.92 2.19 -4.07; Zn 53: -1.86 -2.28 2.05; In 1: -3.77 2.99 2.26; O 111: 2.54 -2.85 0.22; O 157: 3.73 -0.14 -0.94; O 114: -1.63 -2.07 -2.81; O 126: -2.80 4.65 1.54; Ga 37: -6.32 3.21 -0.35; Ga 33: -3.82 1.71 -4.86", "nuclei": [{"nucleus": "²H of atom 168", "is": "a hydroxyl's H", "neighbours_(and_how_many_O_each_metal_has)": "nearest O at 0.983 and 1.66 Å; its O has Ga at 1.88 Å (4 O), Zn at 2.00 Å (3 O)", "C_Q_MHz": {"r²SCAN": 0.232, "LAK": 0.231, "HSE06": 0.234}, "η": {"r²SCAN": 0.02, "LAK": 0.02, "HSE06": 0.02}}, {"nucleus": "²H of atom 169", "is": "an H on metal", "neighbours_(and_how_many_O_each_metal_has)": "Zn at 1.66 Å (3 O), Zn at 1.68 Å (3 O); nearest O at 2.76 and 2.76 Å", "C_Q_MHz": {"r²SCAN": 0.054, "LAK": 0.055, "HSE06": 0.055}, "η": {"r²SCAN": 0.65, "LAK": 0.64, "HSE06": 0.65}}, {"nucleus": "¹⁷O of atom 116", "is": "a hydroxyl's O", "neighbours_(and_how_many_O_each_metal_has)": "Ga at 1.88 Å (4 O), Zn at 2.00 Å (3 O); H at 0.983 Å", "from_the_defect_Å": 0.98, "in_the_perfect_film": "Ga at 1.85 Å (4 O), Zn at 1.87 Å (3 O), Zn at 1.97 Å (4 O)", "moved_from_there_Å": 0.59, "in_the_perfect_film_in_r²SCAN": {"C_Q_MHz": 4.89, "η": 0.26}, "C_Q_MHz": {"r²SCAN": -4.4, "LAK": -4.6, "HSE06": -4.53}, "η": {"r²SCAN": 0.93, "LAK": 0.83, "HSE06": 0.94}}, {"nucleus": "⁶⁷Zn of atom 60", "is": "the nearest metal to an H on metal", "neighbours": "O at 1.89, 2.00 and 2.00 Å; H at 1.66 Å; nearest metal Zn at 2.79 Å", "from_the_defect_Å": 1.66, "in_the_perfect_film": "O at 1.87, 1.88 and 1.93 Å; nearest metal Ga at 3.03 Å", "moved_from_there_Å": 0.76, "in_the_perfect_film_in_r²SCAN": {"C_Q_MHz": 52.8, "η": 0.32}, "C_Q_MHz": {"r²SCAN": -13.0, "LAK": -13.0, "HSE06": -13.6}, "η": {"r²SCAN": 0.39, "LAK": 0.42, "HSE06": 0.4}}], "other_atoms_within_4_Å": {"columns": "the atom (and its neighbours), its distance from the defect in Å, C_Q in MHz in the perfect film in r²SCAN, the same here in r²SCAN, LAK and HSE06, and η here in r²SCAN", "rows": ["O 104 (InGaZn) 1.65 4.78 4.91 4.64 5.07 0.51", "Zn 55 (3 O and 1 H, was 3 O) 1.68 53.2 -10.6 -10.5 -10.7 0.73", "Zn 54 (4 O) 2.32 22.0 -28.9 -29.1 -30.2 0.36", "Ga 45 (4 O) 2.45 -7.4 -11.0 -11.0 -11.5 0.88", "Ga 47 (4 O) 2.57 -11.2 9.0 8.9 9.2 0.85", "O 120 (Ga3) 2.68 4.41 4.33 4.05 4.47 0.63", "O 97 (GaZn2) 2.76 4.76 4.75 4.45 4.88 0.10", "O 167 (GaZn2) 2.99 5.04 4.78 4.43 4.95 0.50", "O 135 (InGaZn) 3.03 4.46 3.72 3.36 3.99 0.52", "O 78 (InZn3) 3.05 1.93 2.65 2.52 2.70 0.21", "O 127 (GaZn2) 3.21 4.90 5.66 5.24 5.82 0.44", "O 164 (GaZn2) 3.21 4.63 3.52 3.23 3.68 0.47", "In 9 (5 O) 3.23 -166 -183 -181 -195 0.52", "O 80 (Ga2Zn) 3.31 4.79 5.56 5.24 5.74 0.56", "Ga 41 (4 O) 3.34 22.1 16.7 16.7 17.2 0.89", "Ga 35 (5 O) 3.34 15.8 17.9 18.2 18.6 0.71", "O 145 (InGaZn) 3.37 4.85 4.80 4.34 5.03 0.59", "O 100 (GaZn2) 3.44 5.06 5.50 5.12 5.67 0.37", "O 162 (InGa2) 3.47 4.62 5.15 4.71 5.43 0.48", "O 159 (InGaZn) 3.48 5.53 5.60 5.16 5.80 0.44", "Zn 64 (4 O, was 5 O) 3.52 -9.0 -22.4 -22.6 -23.4 0.68", "Zn 53 (4 O) 3.58 28.6 -27.9 -28.0 -29.1 0.86", "In 1 (5 O) 3.69 152 160 158 169 0.87", "O 111 (InGa2) 3.82 5.47 5.47 5.06 5.71 0.54", "O 157 (InGa2) 3.85 6.09 6.16 5.77 6.39 0.22", "O 114 (GaZn3) 3.85 1.78 2.10 1.93 2.20 0.36", "O 126 (In2Ga) 3.88 5.69 5.82 5.36 6.11 0.19", "Ga 37 (4 O) 3.92 -16.9 -14.4 -14.4 -15.1 0.28", "Ga 33 (4 O) 3.93 -15.7 19.3 19.2 20.1 0.69"]}, "run_times": ["r²SCAN ground state, with core levels and field gradients, in VASP, 2 runs (168 to 170 atoms): 612 to 896 s each on 16 vCPUs (AMD EPYC).", "LAK ground state, with core levels and field gradients, in VASP (170 atoms): 506 s on 16 vCPUs (Intel Xeon).", "HSE06 ground state, with core levels and field gradients, in VASP (170 atoms): 3,350 s on 16 vCPUs (Intel Xeon)."]}